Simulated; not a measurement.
{"film": "amorphous In–Zn oxide (In:Zn = 1:2)", "defect": "one F in place of an O", "series": "F atoms in place of O in amorphous In–Zn oxide (In:Zn = 1:2), from site to site", "method": "Plane-wave PAW DFT in our DFT code, at the one k-point (¼, ¼, ¼) and at the film's own fixed lattice. r²SCAN found the structures, with the middle of a smooth cutoff at 330 eV in the searches and then at 540 eV. HSE06, DD-PBE0 and HISS are single points at those structures, at 510 eV. DD-PBE0 has 1/ε∞ = 0.249 of exact exchange, by the film's calculated ε∞, and HISS is a double range-separated hybrid. An even number of electrons was relaxed without spin, and then tested for a lower magnetic state in r²SCAN, but not in the hybrids. \"HSE06, relaxed\" is no single point, but has each structure converged again in HSE06. At each charge DFT relaxed starting structures about the site. Where a first round of those gave a form of the wanted sort, with an even number of electrons, a learned potential proposed more. The lowest form of that sort was taken, which needn't be the lowest in the cell. Where hops were searched, it then settled, step by step, into any lower minimum that it reaches with its charge kept, either over less than 0.2 eV or, if that minimum is no hop away, by a way no higher than its lowest hop. The film wasn't annealed about it. At +1 it's the ion F⁻ at the chosen O's site, or within 2.5 Å of it. At −1, r²SCAN searched for a form that traps two further electrons on metals, of which one lies within 4.2 Å of that site or of the ion. Where there is none, or the level (+1/−1) lies over the conduction edge, it's a shallow donor as far as this search shows, and any such trap is at most metastable. Its starts had the ion at or beside its site, so that form and level are for an ion that has had no time to diffuse away. Parting into a neutral vacancy and a distant ion is often lower, and is estimated apart, where both were calculated. That adds the vacancy's formation energy to that of the added ion that is its cell's lowest in r²SCAN, with no interaction or barrier. Charge 0 wasn't searched, since all three traps of one electron that we tested gave it to the band in a larger cell. A formation energy has the Fermi level at the same method's conduction edge, counts F from ½F₂ and O from ½O₂ at rest, and has Kumagai and Oba's correction for a charge's images. A level (q/q′) is the Fermi level at which those charges' lowest forms tie. Unless they say otherwise, levels are counted from the same method's conduction edge in the perfect cell, with its atoms at rest, so a positive one is in the band. The valence edge is that cell's highest filled level, and a level under it means that the holes would rather be in the band. Two charges' forms may lie at different places, and what is calculated from both then includes the energy of that move. The edges are from a 2×2×2 mesh through Γ. Electrons that spread over more than a quarter of the atoms are the band's, and give no value. Atoms' charges and spins, lengths and harmonic wavenumbers are r²SCAN's, the last with all but the defect's own atoms held. A free energy adds the ideal gases, those atoms' modes and an O₂'s spin states, less the chosen O's three modes for each O of the film that those atoms include or replace, and no other change in the film's vibrations or edges. To see whether the glass itself had relaxed, each of r²SCAN's forms was undone and relaxed, which can miss a gain. A form one hop away wasn't, and may include one. It's the end of a hop that was recorded, and others may end lower. In, Ga and Zn count as bonded to O, F or N within 2.65, 2.35 and 2.5 Å, and to Cl within 0.35 more. Two anions are bonded within 2.1 Å, or 2.3 with Cl. A metal's count of O leaves out an added O₂. Its bond to O is broken or made if it passes that length by 0.15 Å on both sides. Coordinates are in Å from the middle of the defect's anions, or from the O that has most of a lone hole, as are a form's distances to the chosen site and to other forms. The film's change leaves out any atom that is added or taken out, with its bonds.", "film's_making": "The film is modelled by 7 cubic, periodic and stoichiometric cells of 156 atoms, with no surface and no hydrogen of their own. A learned potential cooled each from a melt, at 10 K/ps from 1,900 to 700 K, at no pressure. 1 more of this film's cells was dropped for beginning to crystallise. r²SCAN relaxed the cells to zero pressure, though a cube keeps a shear stress of about 1 GPa, and aged them: it put a vacancy (neutral, and +2) or a proton at each O, or a hydride beside each metal atom, relaxed, undid that and relaxed again, and kept any form that was over 0.04 eV lower with no O–O or metal–metal bond. A wider search can still find lower ones. A sputtered or ALD film isn't made so, and its structure may differ.", "known_errors": "At 30 sites of ten such defects in three compositions, r²SCAN's search was repeated with up to twice the starts and other random shakes. Of their 55 forms, 51 kept their energy within 0.05 eV. The other four differed by 0.3 to 0.5 eV (20 to 35% of r²SCAN's mean gap), two each way, so a search can miss a lower form. The two that fell were among the five traps beside F or Cl, so the level (+1/−1) may well be too high, there by 0.15 eV. In cells four times as large, relaxed again in r²SCAN at the lower cutoff and with no new search, 55 formation energies moved by 0.13 eV, and 39 levels by 0.12 (root mean squares; both about 9% of that gap). Those of charged added O, of two holes and of two trapped electrons moved by up to 0.5. At the same structures, 16 r²SCAN levels differed in VASP by 0.04 eV, and 47 formation energies by 0.08 (root mean squares; 3 and 6% of that gap). From each method's conduction edge, 27 two-electron levels of added O, and of N, F or Cl in an O's place, lay on average 0.60 eV higher in r²SCAN than in the RPA with G₀W₀'s edge, and 0.42 higher in HSE06 (20 and 14% of G₀W₀'s gap). DD-PBE0's and HISS's differed from the RPA's by 2 and 4% of it (root mean squares).", "lab_check": "No energy or level of this defect in an amorphous film was compared with a measurement, so those and their trends with composition are unchecked. In crystals, the enthalpies of making ZnF₂ and GaF₃ from their metals' oxides and F₂, with O₂ given off, were compared with measured ones, at 298 K and with r²SCAN's harmonic modes. HSE06's were 2.5% off (0.05 eV for each F; a root mean square), within our bar of 0.2 eV, r²SCAN's and DD-PBE0's 3%, and HISS's 6%. In crystalline In₂O₃ and ZnO, r²SCAN's search found no form that traps further electrons. That agrees with measured films of In₂O₃ and (Mg,Zn)O, in which F is a shallow donor, though most of their F gives no carrier. HSE06's gap of amorphous InGaZnO₄ is 21% under measured ones, and DD-PBE0's and HISS's are 8 to 9% over.", "cell": {"atoms": "In24 Zn48 O84", "side_Å": 12.46, "film's_density_g/cm³": 6.17}, "site": "cell 1, site 154 (In2Zn2), an O that was chosen at random, apart from its cell's others", "that_O_in_the_perfect_film": {"its_metals_(and_how_many_O_each_has)": "Zn at 2.02 Å (4 O), Zn at 2.04 Å (4 O), In at 2.09 Å (5 O), In at 2.16 Å (6 O)", "Bader_charge_e": -1.29, "electron's_potential_energy_over_the_mean_at_O_eV": -0.03, "atoms_within_3.5_Å_of_it_xyz": "O 0.00 0.00 0.00; Zn 1.59 -1.10 -0.57; Zn -0.84 -1.72 0.69; In -1.02 1.06 -1.48; In 1.25 1.25 1.24; O 1.02 -2.28 0.89; O -2.69 1.00 -0.16; O 2.94 -0.08 0.38; O 0.65 0.24 3.03; O 1.65 2.57 -0.65; O 0.53 0.92 -2.95; O -0.14 2.85 1.43; O -1.80 -0.54 -2.73; O 1.72 -1.56 -2.42; O -2.58 -2.20 0.10; O -1.18 -1.84 2.71"}, "cell's_gap_eV": {"r²SCAN": 0.96, "HSE06": 2.05, "DD-PBE0": 2.73, "HISS": 2.94, "HSE06, relaxed": 2.13}, "calculated_static_permittivity_in_the_correction": 14.1, "charges": [{"charge": "+1", "starting_structures": "21", "it_is": "a fluoride ion", "its_anions": [{"atom": "F", "its_metals_(and_how_many_O_each_has)": "Zn at 2.11 Å (3 O), In at 2.15 Å (4 O), In at 2.21 Å (5 O)", "Bader_charge_e": -0.8}], "from_the_chosen_site_Å": 0.15, "film's_change": {"furthest_move": "Zn by 0.90 Å", "move_over_0.5_Å": "1 Zn", "bonds_made": "1 Zn–O"}, "atoms_within_3.5_Å_xyz": "F 0.00 0.00 0.00; Zn 1.57 -1.34 -0.46; In -1.15 1.01 -1.52; In 1.27 1.21 1.35; O 0.90 -2.40 0.96; O -2.67 0.83 -0.09; O 2.81 -0.20 0.48; O 1.60 2.47 -0.54; O 0.47 0.82 -2.84; Zn -0.99 -2.73 0.88; O -0.23 2.73 1.49; O 0.57 0.15 3.07; O 1.67 -1.66 -2.33; O -1.86 -0.66 -2.66; Zn -2.27 2.40 1.12; Zn 0.03 -1.04 -3.34", "its_own_atoms'_wavenumbers_cm⁻¹": [394, 270, 219], "formation_energy_eV": {"r²SCAN": -1.66, "HSE06": -1.49, "DD-PBE0": -1.19, "HISS": -1.16, "HSE06, relaxed": -1.46}, "of_which_the_images'_correction_in_r²SCAN_eV": 0.11, "to_add_for_a_free_energy_eV": {"against": "1 bar of F₂ and 0.2 bar of O₂", "100 °C": -0.06, "250 °C": -0.09, "400 °C": -0.12}}, {"charge": "−1", "starting_structures": "32, of which 32 shared their charge with a band, or had no bond to hold it", "no_form": "r²SCAN found none here, and the hybrids weren't tried."}], "levels_from_the_conduction_edge_eV": "None was found: in r²SCAN no form kept further electrons at the defect, so there it's probably a shallow donor.", "formation_energy_of_this_site's_bare_vacancy,_before_any_settling_elsewhere,_by_charge_eV": {"+2": {"r²SCAN": 2.53, "HSE06": 2.57, "DD-PBE0": 3.18, "HISS": 3.58, "HSE06, relaxed": 2.66}, "0": {"r²SCAN": 3.34, "HSE06": 3.1, "DD-PBE0": 3.12, "HISS": 3.54, "HSE06, relaxed": 3.1}}, "energy_of_filling_it_from_½F₂,_with_electrons_at_the_conduction_edge_eV": {"from charge 0 to +1": {"r²SCAN": -5.01, "HSE06": -4.59, "DD-PBE0": -4.31, "HISS": -4.69, "HSE06, relaxed": -4.56}, "from charge +2 to +1": {"r²SCAN": -4.2, "HSE06": -4.06, "DD-PBE0": -4.37, "HISS": -4.73, "HSE06, relaxed": -4.12}}, "if_it_parts_into_that_vacancy_and_a_distant_ion": {"added_ions_compared_in_this_cell": 2, "formation_energy_of_the_lowest_at_−1_eV": {"r²SCAN": -3.2, "HSE06": -3.16, "DD-PBE0": -3.48, "HISS": -3.8, "HSE06, relaxed": -3.18}, "its_sum_with_the_neutral_vacancy's_eV": {"r²SCAN": 0.14, "HSE06": -0.06, "DD-PBE0": -0.35, "HISS": -0.26, "HSE06, relaxed": -0.09}, "level_(+1/−1)_with_that_sum,_from_the_conduction_edge_eV": {"r²SCAN": 0.9, "HSE06": 0.72, "DD-PBE0": 0.42, "HISS": 0.45, "HSE06, relaxed": 0.69}, "note": "The bare vacancy is shallow in r²SCAN, so the band may take its electrons."}, "note_on_the_runs": "A run of rough relaxations has up to four, with the time of all and the steps of the longest.", "run_times": ["rough r²SCAN relaxations of a search, in our DFT code, 16 runs (156 atoms): 106 to 1,230 s each on 4 vCPUs (AMD EPYC, Intel Xeon).", "relaxations with a learned potential, and not DFT (156 atoms): 6 s on one shared H100.", "r²SCAN relaxation and single point, in our DFT code, 2 runs (156 atoms): 170 to 315 s each on 8 vCPUs (AMD EPYC, Intel Xeon).", "single points in HSE06, DD-PBE0, HISS, with the search for lower states, in our DFT code (156 atoms): 38 s on one H100.", "HSE06 relaxation and single point, in our DFT code (156 atoms): 22 s on one H100.", "r²SCAN force constants by finite differences, in our DFT code, 2 runs (156 atoms): 137 to 338 s each on 8 vCPUs (AMD EPYC, Intel Xeon).", "the molecule F₂ in each method, with its modes, in our DFT code (2 atoms): 186 s on 8 vCPUs (AMD EPYC).", "the molecule O₂ in each method, in our DFT code (2 atoms): 65 s on one H200.", "rough r²SCAN relaxations of a search, in our DFT code (156 atoms): 11 s on one H200.", "r²SCAN relaxation and single point, in our DFT code (156 atoms): 20 s on one H200.", "single points in HSE06, DD-PBE0, HISS, with the search for lower states, in our DFT code (156 atoms): 81 s on one H200.", "HSE06 relaxation and single point, in our DFT code (156 atoms): 23 s on one H200.", "single points in r²SCAN, HSE06, DD-PBE0, HISS, with the search for lower states, in our DFT code (156 atoms): 101 s on one H200.", "single points in HSE06, with the search for lower states, in our DFT code (156 atoms): 31 s on one H200."]}